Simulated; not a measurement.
{"formula": "Co5MnO12", "space_group": "C2/m", "property": "altermagnetism and spin splitting", "method": {"name": "r²SCAN+U+rVV10 (U = 2.3 eV on Co and 1.7 eV on Mn)", "program": "dft", "known_error": "Its classing of a given order agreed with a second analysis for all 137 antiferromagnets in our tests, so it is as sure as the calculated order and structure."}, "notes": ["These values belong to the calculated collinear order, which may well not be the real one, and another order would have others.", "The remaining notes are on the crystal's structure and ground state.", "In our tests on oxides, the gap in r²SCAN with a U missed measured ones by 0.5 eV on average, and was about as often too wide as too narrow.", "r²SCAN+U+rVV10 can choose the wrong magnetic order, or give one to a crystal that really has none."], "values": {"is_altermagnet": false, "largest_spin_moment_within_a_sphere_μB": 2.62}, "structure": {"cell": {"a": 4.902, "b": 8.388, "c": 8.879, "beta": 79.06}, "sites": [["Co", "2a", 0, 0, 0], ["Co", "4g", 0, 0.3333, 0], ["Co", "4h", 0, 0.1667, 0.5], ["Mn", "2d", 0, 0.5, 0.5], ["O", "4i", 0.2022, 0, 0.392], ["O", "4i", 0.3695, 0, 0.8935], ["O", "8j", 0.1306, 0.1666, 0.1062], ["O", "8j", 0.2053, 0.331, 0.392]], "relaxed_in": "r²SCAN+U+rVV10 (U = 2.3 eV on Co and 1.7 eV on Mn)", "starting_structure": "a calculated one from the Materials Project"}, "ground_state": {"method": "r²SCAN+U+rVV10", "program": "dft", "energy_above_hull_meV_per_atom": 183, "magnetic_order": "antiferromagnetic"}, "notes_on_the_results": {"notes": ["In the calculated order, spins are parallel out to 2.80 Å, and opposed in all of the Co3–Co3 pairs at 2.82 Å and in all of the Co1–Co2 pairs at 2.82 Å. An element's sites are numbered as they come in the structure. The real crystal's pattern can be another.", "It isn't an altermagnet, since a translation takes one spin's atoms to the other's, which makes the two spins' bands the same at every k-point. None of the orders that were searched is one."]}}